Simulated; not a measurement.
{"formula": "Sc2In4O9", "space_group": "P-3c1", "property": "point defect", "of": {"defect": "O vacancy", "site": ["O", "12g", 0.0359, 0.3604, 0.9161]}, "method": {"name": "r²SCAN supercell at one k-point, searched from several starting structures in PBEsol, corrected for its size, and set against HSE06's band edges", "program": "VASP 6.6.1, with our DFT code for the band edges and the permittivity, and pydefect 0.10.1 for the correction", "known_error": "Seven anion vacancies' levels were 0.6 eV from measured ones on average; formation energies were 0.5 eV off for Schottky and Frenkel pairs, nearly all in halides, and a like calculation of neutral oxygen vacancies was 0.8 eV off."}, "notes": ["The remaining notes are on the crystal's structure and ground state.", "The gap in r²SCAN is typically 20 to 30% too narrow, by our tests."], "caution": "Some of these results are doubtful; see the notes after them.", "values": {"host_band_gap_eV": 4.01, "stable_charges": [2, 1, 0], "further_charges_may_be_stable": true, "transition_levels": [{"charges": "+2/+1", "above_valence_band_eV": 2.65, "below_conduction_band_eV": 1.36}, {"charges": "+1/0", "above_valence_band_eV": 2.77, "below_conduction_band_eV": 1.24}], "formation_energy_with_fermi_level_at_valence_band_top_eV": {"+2": -3.62, "+1": -0.98, "0": 1.79}, "formation_energy_with_fermi_level_in_mid_gap_eV": 0.39, "growth_for_these_energies": {"favours_the_defect": "most", "chemical_potentials_from_elements_at_0_K_eV": {"O": -3.07}, "in_equilibrium_with": ["the phases into which the crystal would decompose, in its place", "solid In₂O₃ from the Materials Project", "solid InO from Alexandria"]}, "opposite_growth": {"chemical_potentials_from_elements_at_0_K_eV": {"O": -1.1}, "in_equilibrium_with": ["the phases into which the crystal would decompose, in its place", "O₂ gas at 1000 K and 1 bar"], "adds_to_formation_energy_eV": 1.97}, "unpaired_electrons": {"+2": 0, "+1": 1, "0": 0}, "capture_of_a_carrier": {"charge_before": 1, "captures": "hole", "zero_phonon_line_eV": 2.64, "relaxation_energy_eV": 0.98, "mean_phonon_energy_meV": 47, "huang_rhys_factor": 20.8, "classical_barrier_to_nonradiative_capture_eV": 0.7, "emission_peak_if_radiative_eV": 1.66, "emission_width_at_300_K_eV": 0.6}}, "structure": {"cell": {"a": 5.441, "c": 14.524}, "sites": [["Sc", "4c", 0, 0, 0.1448], ["In", "4d", "1/3", "2/3", 0.0233], ["In", "4d", "1/3", "2/3", 0.3096], ["O", "6f", 0.2903, 0, 0.25], ["O", "12g", 0.0359, 0.3604, 0.9161]], "relaxed_in": "r²SCAN", "starting_structure": "a calculated one from the Alexandria database"}, "ground_state": {"method": "r²SCAN", "program": "our DFT code", "energy_above_hull_meV_per_atom": 41, "magnetic_order": "none"}, "notes_on_the_results": {"notes": ["Charges from +2 to 0 were calculated, in a supercell of 120 atoms whose images lie 10.9 Å apart. There, at one mean-value k-point, away from Γ, VASP relaxed seven defect structures with PBEsol, and then, with r²SCAN, the best at each charge that the defect held. A relaxation stops, often at its first step in the second functional, once it is predicted to gain under 4 meV more in the first or 8 meV in the second, and that gain is counted. One that runs out of steps may have up to 50 meV left. The size correction (after Kumagai and Oba) uses a static permittivity of 13.3 to 15.8 by axis. Of two sites it is on the one that is lowest at a charge of +2, by 0.10 eV in PBEsol. Its other charges were started only there, and on another site its levels may differ.", "Aligned by the mean electrostatic potential, HSE06's valence-band top lies 0.71 eV below r²SCAN's, and its conduction-band bottom 0.23 eV above r²SCAN's, whose gap is 3.07 eV with the supercell's settings. Unless it is said below, a deep level stays put while those edges move, so its depth changes by that edge's shift.", "At a charge of +2, its nearest Sc (at first 2.07 Å away) moves about 0.3 Å outwards, and its 3 nearest In (at first 2.13 to 2.26 Å away) move about 0.2 Å outwards. At a charge of +1, with one unpaired electron, its nearest Sc (at first 2.07 Å away) moves about 0.2 Å outwards, and its 3 nearest In (at first 2.13 to 2.26 Å away) move about 0.05 Å outwards. At a charge of 0, its nearest Sc (at first 2.07 Å away) moves about 0.15 Å outwards, and its 3 nearest In (at first 2.13 to 2.26 Å away) move by up to 0.4 Å inwards.", "These energies put the crystal 41 meV per atom above its competing phases of other formulas, so it is taken as level with them, which narrows the chemical potentials' range or fixes them.", "At a charge of +1 the defect can capture a hole from the valence-band top, which frees 2.64 eV. The atoms then move, by 3.8 amu^½ Å in mass-weighted distance, and give 0.98 eV to phonons, so the emission peaks at 1.66 eV. Of that relaxation, 0.27 eV is the correction for the cell's size, mostly for the ions' polarisation beyond it. The motion and its forces are only those within the cell. By the forces that set off that motion, the phonons' mean energy is 47 meV, and so the Huang–Rhys factor is 21. That makes the band 0.51 eV wide at half its height in the cold, and 0.60 eV at 300 K. The two states' parabolas cross 0.70 eV up, which is the classical barrier to capture without light. Any error in HSE06's gap passes into these energies. Stiff modes rule the phonons' mean energy, so the Huang–Rhys factor is a lower bound. The hole is taken from its band's edge, though by this method it first traps itself in this crystal, by 0.29 eV, which would lower the zero-phonon line by as much. In our tests in GaN, this method's emission peaks were 0.15 to 0.9 eV too low.", "No run was made at a negative charge, since the search stops where PBEsol shows no level of the defect's own for more electrons, so such a state isn't ruled out.", "O₂ is taken as no richer than at 1000 K and 1 bar, and all else is at 0 K. With the Fermi level less than 1.81 eV above the valence-band top its energy is below zero, so it would form until it had pushed the Fermi level back.", "The charge +1 is stable by only 0.06 eV, which is within this method's error, so it may not be stable at all. HSE06 often makes so wide a gap too narrow, by a few tenths of an eV or, in the widest, by over 2 eV, so levels may lie further from one edge or both than is given, and one just inside the true gap may be missed. The edges' error also passes into the formation energies of charged states, and of those with a shallow or localised carrier."]}, "run_times": {"this_property": ["Our DFT code, r²SCAN single point (30 atoms, 36 k-points): 14 s on 4 vCPUs (Intel Xeon).", "Our DFT code, HSE06 single point with band energies (30 atoms, 36 k-points, bands at 2 k-points): 3.5 min on 16 vCPUs (Intel Xeon).", "Our DFT code, r²SCAN single point with band energies (30 atoms, 54 k-points, bands at 4 k-points): 11 s on 4 vCPUs (Intel Xeon 6975P-C).", "Our DFT code, r²SCAN DFPT Γ-point phonons, permittivity and Born charges with their ground state (30 atoms, 36 k-points, further k-points of its own for the field's response): 2.0 min on 16 vCPUs (Intel Xeon).", "pydefect, finite-size charge corrections, 9 runs: 2 to 5 s each on 4 vCPUs (AMD EPYC), summing to 29 s.", "Its runs, timed or not, include those on the perfect crystal, and any on an element, but not those behind its hull of competing phases."]}}